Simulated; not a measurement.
{"material": "amorphous As₂₄Ga₁₄Sb₁₄Se₄₈", "nominal_atomic_percent": {"As": 24.0, "Ga": 14.0, "Sb": 14.0, "Se": 48.0}, "how_its_cells_were_made": "A learned potential (a NEP) cooled 6 melts of about 100 atoms (starting temperature 1200 K) at 0.7 K/ps, under 0.3 GPa, and another, PET-MAD, annealed them. VASP, in r²SCAN+rVV10 without spin, then relaxed each glass's atoms and volume at 0 K. The melts were cooled under a load, which was chosen to bring six trial glasses near their measured densities. So fast a quench leaves more disorder than a real glass has, and the composition may really crystallise or unmix.", "cell": "Number 4 of 6. One cell's values scatter about the glass's.", "atoms_in_the_cell": {"As": 24, "Ga": 14, "Sb": 14, "Se": 48}, "structure": {"method": "A learned potential's quench, last relaxed in r²SCAN+rVV10 by our DFT code.", "cubic_cell_side_angstrom": 14.08, "positions_angstrom": {"As": [[4.07, 7.61, 3.86], [9.35, 0.54, 4.65], [12.49, 8.62, 12.56], [11.15, 0.46, 1.58], [9.43, 2.25, 1.95], [7.83, 0.49, 1.22], [3.62, 4.46, 2.26], [7.9, 0.6, 9.63], [2.14, 11.34, 12.93], [9.32, 11.7, 2.65], [2.68, 8.85, 7.55], [11.06, 13.15, 3.65], [4.49, 7.87, 1.36], [6.13, 6.24, 4.0], [9.56, 12.92, 0.48], [4.88, 9.83, 7.02], [7.59, 13.38, 3.4], [10.05, 1.6, 10.28], [9.48, 7.73, 14.04], [0.76, 13.63, 7.78], [2.92, 6.12, 0.53], [5.28, 9.7, 4.57], [4.74, 5.31, 13.09], [13.2, 0.11, 5.93]], "Ga": [[5.39, 3.29, 10.13], [12.92, 7.65, 2.21], [10.8, 9.43, 7.05], [2.53, 2.93, 7.52], [14.02, 9.75, 9.27], [11.06, 10.69, 9.92], [13.64, 2.43, 5.26], [11.27, 5.14, 14.08], [6.15, 1.24, 6.75], [12.81, 2.6, 8.93], [0.02, 4.21, 2.15], [5.69, 7.12, 10.02], [2.47, 0.28, 4.63], [0.01, 10.51, 1.84]], "Sb": [[2.74, 13.38, 11.42], [6.36, 13.47, 12.96], [7.63, 8.34, 4.75], [12.36, 2.11, 12.9], [2.92, 12.71, 1.13], [6.86, 6.52, 1.42], [0.39, 0.21, 1.0], [0.17, 7.04, 6.43], [8.99, 13.16, 6.86], [6.69, 4.51, 6.04], [7.65, 10.05, 9.53], [4.55, 10.21, 12.76], [1.9, 5.57, 10.3], [10.53, 5.45, 7.18]], "Se": [[1.09, 9.38, 5.79], [0.51, 6.3, 3.28], [5.95, 2.45, 4.69], [6.87, 5.08, 9.77], [9.18, 10.7, 5.82], [5.45, 3.75, 0.82], [10.69, 6.57, 1.87], [4.45, 1.74, 8.48], [6.95, 1.92, 11.44], [2.15, 10.55, 9.18], [9.99, 8.57, 9.18], [7.11, 8.48, 11.49], [2.25, 10.67, 2.61], [0.37, 13.38, 4.06], [0.13, 8.51, 0.23], [10.36, 6.39, 12.24], [4.09, 0.61, 13.27], [5.94, 7.74, 7.66], [2.05, 2.74, 5.17], [13.7, 7.4, 9.08], [13.06, 10.7, 11.34], [8.12, 2.18, 7.79], [12.49, 9.66, 3.39], [5.51, 11.61, 0.75], [2.85, 13.28, 6.75], [6.4, 12.96, 6.74], [7.85, 8.9, 2.21], [5.4, 11.88, 10.88], [13.05, 12.19, 0.51], [0.75, 0.77, 12.52], [3.51, 3.7, 11.68], [13.59, 4.79, 13.95], [12.38, 3.08, 3.36], [10.88, 0.14, 11.95], [12.41, 11.05, 7.86], [1.02, 1.76, 9.01], [10.74, 9.75, 13.73], [3.52, 7.45, 11.06], [1.96, 2.82, 1.74], [12.86, 4.15, 7.03], [2.82, 5.27, 7.9], [11.45, 0.73, 8.51], [9.16, 11.8, 10.74], [9.18, 4.67, 5.12], [4.22, 14.03, 3.07], [11.6, 7.46, 5.74], [9.8, 3.23, 13.83], [12.51, 3.85, 10.9]]}}, "density": {"method": "The volume that VASP's r²SCAN+rVV10 gave after the learned potential's quench.", "known_error": "It was about 4% under the measured density in 32 chalcogenide glasses and films.", "g_per_cm3": 4.92}, "thermal_conductivity": {"method": "Calculated by the harmonic theory of Allen and Feldman, in r²SCAN+rVV10 without spin, by our plane-wave PAW DFT code. That relaxed the cell's atoms again at its volume, to 0.003 eV/Å, and found its force constants by perturbation theory, at 420 eV and Γ. They were interpolated to 4×4×4 wavevectors. The long-ranged forces of the Born charges are left out in this cell, and the levels there are smeared by 0.05 eV. A mode's diffusivity sums its couplings to the others by the heat flux, and we gave that sum's delta function a Gaussian's standard deviation of 0.41 meV, which is four spacings of the lower half of the modes. The modes have Bose–Einstein statistics, and the structure is frozen at every temperature. Anharmonicity, the long free paths of sound waves, any electrons' heat and a film's interfaces are left out.", "known_error": "It usually reads low, and it failed its check on changes. For about 35 chalcogenide glasses and films at room temperature, it gave a median of about 0.75 of the measured value, and 0.6 to 1.15 for eight in ten. Most bulk selenides read about 0.7, as did Ge₂Sb₂Te₅, the best-measured film, while one laboratory's films and two Te-rich glasses mostly read high. It followed the changes among bulk Ge–Ga–Se glasses, but among like tellurides it did worse than assuming none. Other temperatures are unchecked, and many such glasses soften or crystallise below 600 K.", "at_300_k_w_per_m_k": 0.162, "along_x_y_and_z_at_300_k_w_per_m_k": [0.178, 0.149, 0.16], "by_temperature_w_per_m_k": {"100 K": 0.146, "150 K": 0.155, "200 K": 0.159, "250 K": 0.161, "300 K": 0.162, "400 K": 0.163, "500 K": 0.164, "600 K": 0.164}, "notes_on_the_results": {"cautions": ["Its response to a field was very uneven, or off by over 10% by the program's estimate, so it was run again without the field."]}}, "run_times": ["r²SCAN+rVV10 relaxation, perturbation theory with a field and Allen–Feldman sums in our DFT code (100 atoms): 4,096 s on 16 vCPUs (AMD EPYC).", "r²SCAN+rVV10 relaxation, perturbation theory and Allen–Feldman sums in our DFT code (100 atoms): 3,202 s on 16 vCPUs (AMD EPYC)."]}